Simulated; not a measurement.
{"formula": "C8H20ClLiO8", "space_group": "C2/c", "property": "spin–orbit splittings at the band edges", "method": {"name": "r²SCAN with spin–orbit coupling", "program": "dft", "known_error": "In our tests on 11 semiconductors with no atom heavier than tellurium, r²SCAN's split-off energies were typically 5% under the measured ones (in Carrier and Wei, arXiv:cond-mat/0403409), while its gaps are usually too narrow, and its spin splittings have had only one test against measurement (Sakano et al., arXiv:1205.3005)."}, "notes": ["The bands, and so the gap, were made self-consistent with spin–orbit coupling, with no atom moved.", "The crystal has an inversion, which with time reversal keeps every level twofold, so no band's spins are split.", "Coordinates of k are in the reciprocal axes of the conventional cell.", "The remaining notes are on the crystal's structure and ground state.", "In a crystal of molecules, the gap in r²SCAN+rVV10 was typically 35 to 45% narrower than by G₀W₀ in our tests."], "structure": {"cell": {"a": 12.595, "b": 8.758, "c": 11.98, "beta": 105.07}, "sites": [["Li", "4e", 0, 0.0743, 0.25], ["H", "8f", 0.0182, 0.4281, 0.1278], ["H", "8f", 0.0209, 0.2744, 0.4731], ["H", "8f", 0.1099, 0.3616, 0.0466], ["H", "8f", 0.1041, 0.0321, 0.0182], ["H", "8f", 0.1557, 0.3732, 0.3039], ["H", "8f", 0.1922, 0.1232, 0.9443], ["H", "8f", 0.2068, 0.3063, 0.5831], ["H", "8f", 0.247, 0.3103, 0.2216], ["H", "8f", 0.2586, 0.0561, 0.304], ["H", "8f", 0.2438, 0.0261, 0.5449], ["C", "8f", 0.047, 0.3275, 0.0899], ["C", "8f", 0.1719, 0.0147, 0.9792], ["C", "8f", 0.1822, 0.2743, 0.2615], ["C", "8f", 0.2261, 0.1493, 0.3465], ["O", "8f", 0.049, 0.1444, 0.6791], ["O", "8f", 0.0842, 0.3388, 0.8221], ["O", "8f", 0.0902, 0.2161, 0.1766], ["O", "8f", 0.138, 0.0962, 0.3901], ["Cl", "4e", 0, 0.7561, 0.25]], "relaxed_in": "r²SCAN+rVV10", "starting_structure": "a measured one from the Crystallography Open Database"}, "values": {"r²SCAN_gap_without_the_coupling_eV": 6.36, "r²SCAN_gap_with_the_coupling_eV": 6.37, "valence_top_at": "near k = (0.46, 0, −0.42)", "conduction_bottom_at": "near k = (0, 0.17, 0)", "valence_spin_splitting_meV": 0, "valence_spin_splitting_coefficient_α_eV_Å": 0, "conduction_spin_splitting_meV": 0, "conduction_spin_splitting_coefficient_α_eV_Å": 0}, "ground_state": {"method": "r²SCAN+rVV10", "program": "dft", "energy_above_hull_meV_per_atom": 428, "magnetic_order": "none"}, "notes_on_the_results": {"notes": ["Without the coupling, neither edge is a threefold level that lies clear of the other bands, so no split-off energy is given.", "The remaining notes are on the crystal's structure and ground state.", "Its volume ends 8% smaller than in the measured structure from which it began. The calculation leaves out thermal and zero-point expansion."]}, "run_times": {"this_property": ["r²SCAN single point, 2 runs (76 atoms): 12 s (18 k-points) and 15 s (72 k-points) on 16 vCPUs (Intel Xeon).", "r²SCAN single point with band energies, 2 runs (76 atoms, 18 k-points): 19 s (bands at 30 k-points) and 46 s (bands at 51 k-points) on 16 vCPUs (Intel Xeon).", "r²SCAN+SOC single point with band energies (76 atoms, 18 k-points, with a search for the band edges over many further k-points): 32 s on 16 vCPUs (Intel Xeon).", "Together these used 33 vCPU-minutes."]}}